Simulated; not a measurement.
{"series": "Exchange of Cp in CoCp(CO)2 with a co-reactant, in the gas", "what_changes": "the co-reactant", "about": "These values are gathered from the members' own records, and the series may have further members that aren't given here. A pair of members is compared in the methods that have both. The methods disagree on it if two put it in opposite orders, each by more than any stated margin, and it's otherwise too close to tell if one is within that margin. Signs are counted likewise. A percentage is null where the mean size is within the margin. Agreement between methods doesn't show that they're right.", "quantities": [{"quantity": "the reaction's enthalpy at 298 K, in kJ/mol", "methods_and_checks": ["Single points, in Gaussian bases, on PBE0-D3(BJ) structures, with shared vibrational and spin–orbit terms. CCSD(T) is in a triple-zeta basis, with MP2's correction to quadruple zeta. A member may never have been made. The check that follows covers only the members that are marked as within it. On 30 measured exchange enthalpies (nearly all the mean, per ligand, of replacing all of a centre's halides, methyls or hydrides with HF or water), ωB97M-V is off by a mean of 5 kJ/mol (11%), and passes the marks that were set beforehand."], "members": [{"member": "H2, which leaves H on the centre and gives H–Cp", "note": "ωB97M-V's reaction energy is 87 kJ/mol below CCSD(T)'s 284 (both electronic), so the main value is unsure. The methods disagree on the spin of CoH(CO)2: the broken-symmetry singlet (a mixture of spins, with ⟨S²⟩ = 0.82 in ωB97M-V) is lower in ωB97M(2). Every value is for the triplet. CCSD(T) is unsure for CoCp(CO)2, whose T1 diagnostic is 0.043. CCSD(T) is unsure for CoH(CO)2, whose T1 diagnostic is 0.043. Its own record has more doubts.", "ωB97M-V": 197.9, "PBE0-D3(BJ)": 204.7, "r²SCAN-D4": 255.5, "ωB97M(2)": 407.8, "CCSD(T)": 284.6}, {"member": "HF, which leaves F on the centre and gives H–Cp", "note": "ωB97M-V's reaction energy is 88 kJ/mol below CCSD(T)'s 189 (both electronic), so the main value is unsure. The methods disagree on the spin of CoF(CO)2: the broken-symmetry singlet (a mixture of spins, with ⟨S²⟩ = 0.72 in ωB97M-V) is lower in ωB97M(2). Every value is for the triplet. CCSD(T) is unsure for CoCp(CO)2, whose T1 diagnostic is 0.043. Its own record has more doubts.", "ωB97M-V": 95.9, "PBE0-D3(BJ)": 108.0, "r²SCAN-D4": 143.1, "ωB97M(2)": 305.1, "CCSD(T)": 183.5}, {"member": "NH3, which leaves NH2 on the centre and gives H–Cp", "note": "ωB97M-V's reaction energy is 72 kJ/mol below CCSD(T)'s 254 (both electronic), so the main value is unsure. The methods disagree on the spin of Co(NH2)(CO)2: the broken-symmetry singlet (a mixture of spins, with ⟨S²⟩ = 0.35 in ωB97M-V) is lower in r²SCAN-D4 and ωB97M(2). Every value is for the triplet. CCSD(T) is unsure for CoCp(CO)2, whose T1 diagnostic is 0.043. CCSD(T) is unsure for Co(NH2)(CO)2, whose T1 diagnostic is 0.043. Its own record has more doubts.", "ωB97M-V": 171.6, "PBE0-D3(BJ)": 176.1, "r²SCAN-D4": 210.8, "ωB97M(2)": 363.2, "CCSD(T)": 243.9}, {"member": "H2O, which leaves OH on the centre and gives H–Cp", "note": "ωB97M-V's reaction energy is 77 kJ/mol below CCSD(T)'s 227 (both electronic), so the main value is unsure. The methods disagree on the spin of Co(OH)(CO)2: the broken-symmetry singlet (a mixture of spins, with ⟨S²⟩ = 0.57 in ωB97M-V) is lower in ωB97M(2). Every value is for the triplet. CCSD(T) is unsure for CoCp(CO)2, whose T1 diagnostic is 0.043. CCSD(T) is unsure for Co(OH)(CO)2, whose T1 diagnostic is 0.040. Its own record has more doubts.", "ωB97M-V": 141.2, "PBE0-D3(BJ)": 149.4, "r²SCAN-D4": 183.0, "ωB97M(2)": 339.4, "CCSD(T)": 218.4}], "agreement": {"margin": 4.0, "all methods": {"on_each_member's_sign": {"agree": 4, "disagree": 0}, "on_each_pair's_order": {"agree": 6, "disagree": 0}}, "PBE0-D3(BJ) against ωB97M-V": {"on_each_member's_sign": {"agree": 4, "disagree": 0}, "on_each_pair's_order": {"agree": 6, "disagree": 0}, "mean_difference": 7.9, "mean_absolute_difference_as_percent_of_the_mean_size": 5.2, "mean_absolute_difference_in_changes_between_members_as_percent_of_their_mean_size": 7.2}, "r²SCAN-D4 against ωB97M-V": {"on_each_member's_sign": {"agree": 4, "disagree": 0}, "on_each_pair's_order": {"agree": 6, "disagree": 0}, "mean_difference": 46.5, "mean_absolute_difference_as_percent_of_the_mean_size": 30.6, "mean_absolute_difference_in_changes_between_members_as_percent_of_their_mean_size": 18.0}, "ωB97M(2) against ωB97M-V": {"on_each_member's_sign": {"agree": 4, "disagree": 0}, "on_each_pair's_order": {"agree": 6, "disagree": 0}, "mean_difference": 202.0, "mean_absolute_difference_as_percent_of_the_mean_size": 133.3, "mean_absolute_difference_in_changes_between_members_as_percent_of_their_mean_size": 19.6}, "CCSD(T) against ωB97M-V": {"on_each_member's_sign": {"agree": 4, "disagree": 0}, "on_each_pair's_order": {"agree": 6, "disagree": 0}, "mean_difference": 81.0, "mean_absolute_difference_as_percent_of_the_mean_size": 53.4, "mean_absolute_difference_in_changes_between_members_as_percent_of_their_mean_size": 16.5}}}, {"quantity": "the saddle point's enthalpy over the separate reactants at 298 K, in kJ/mol", "methods_and_checks": ["Single points, in Gaussian bases, on PBE0-D3(BJ) structures, with shared vibrational and spin–orbit terms. CCSD(T) is in a triple-zeta basis, with MP2's correction to quadruple zeta. A member may never have been made. The check that follows covers only the members that are marked as within it. A check on 9 measured activation energies (of β-hydride elimination from alkyls of B, Al and Ga, and of the decay of SiH4, Si2H6 and GeH4) missed its marks, as only 5 gave a saddle in PBE0. With ωB97M-V added for such saddles, 9 of the same cases give one, and ωB97M-V is off by a mean of 10 kJ/mol (6.3%), and most on Si2H6, whose saddle lies under its products. Its changes between like molecules are 83% off, and too few are clear for a verdict. Any complex of the two reactants isn't calculated here. Where a Lewis acid meets a base such as NH3 or H2O, the barrier from their complex can be higher by 100 kJ/mol or more."], "members": [{"member": "HF, which leaves F on the centre and gives H–Cp", "note": "The saddle is a singlet, and leads to products of that spin or to their complex. Reaching the triplet product needs a change of spin, and a saddle in that spin may lie lower. ωB97M-V's reaction energy is 88 kJ/mol below CCSD(T)'s 189 (both electronic), so the main value is unsure. CCSD(T) is unsure for CoCp(CO)2, whose T1 diagnostic is 0.043. CCSD(T) is unsure for the saddle, whose T1 diagnostic is 0.041. Its own record has more doubts.", "ωB97M-V": 136.4, "PBE0-D3(BJ)": 131.6, "r²SCAN-D4": 124.6, "ωB97M(2)": 199.1, "CCSD(T)": 161.9}, {"member": "NH3, which leaves NH2 on the centre and gives H–Cp", "note": "PBE0-D3(BJ) gave no saddle here that could be followed down to both sides, so for this barrier the structures and vibrations of the saddle and the reactants are ωB97M-V's. The saddle is a singlet, and leads to products of that spin or to their complex. Reaching the triplet product needs a change of spin, and a saddle in that spin may lie lower. ωB97M-V's reaction energy is 72 kJ/mol below CCSD(T)'s 254 (both electronic), so the main value is unsure. CCSD(T) is unsure for CoCp(CO)2, whose T1 diagnostic is 0.043. CCSD(T) is unsure for the saddle, whose T1 diagnostic is 0.045. Its own record has more doubts.", "ωB97M-V": 191.1, "PBE0-D3(BJ)": 176.8, "r²SCAN-D4": 171.6, "ωB97M(2)": 224.4, "CCSD(T)": 196.8}, {"member": "H2O, which leaves OH on the centre and gives H–Cp", "note": "The saddle is a singlet, and leads to products of that spin or to their complex. Reaching the triplet product needs a change of spin, and a saddle in that spin may lie lower. ωB97M-V's reaction energy is 77 kJ/mol below CCSD(T)'s 227 (both electronic), so the main value is unsure. CCSD(T) is unsure for CoCp(CO)2, whose T1 diagnostic is 0.043. CCSD(T) is unsure for the saddle, whose T1 diagnostic is 0.042. Its own record has more doubts.", "ωB97M-V": 165.3, "PBE0-D3(BJ)": 153.4, "r²SCAN-D4": 145.2, "ωB97M(2)": 208.2, "CCSD(T)": 179.3}], "agreement": {"margin": 4.0, "all methods": {"on_each_member's_sign": {"agree": 3, "disagree": 0}, "on_each_pair's_order": {"agree": 3, "disagree": 0}}, "PBE0-D3(BJ) against ωB97M-V": {"on_each_member's_sign": {"agree": 3, "disagree": 0}, "on_each_pair's_order": {"agree": 3, "disagree": 0}, "mean_difference": -10.3, "mean_absolute_difference_as_percent_of_the_mean_size": 6.3, "mean_absolute_difference_in_changes_between_members_as_percent_of_their_mean_size": 17.4}, "r²SCAN-D4 against ωB97M-V": {"on_each_member's_sign": {"agree": 3, "disagree": 0}, "on_each_pair's_order": {"agree": 3, "disagree": 0}, "mean_difference": -17.1, "mean_absolute_difference_as_percent_of_the_mean_size": 10.4, "mean_absolute_difference_in_changes_between_members_as_percent_of_their_mean_size": 15.2}, "ωB97M(2) against ωB97M-V": {"on_each_member's_sign": {"agree": 3, "disagree": 0}, "on_each_pair's_order": {"agree": 3, "disagree": 0}, "mean_difference": 46.3, "mean_absolute_difference_as_percent_of_the_mean_size": 28.2, "mean_absolute_difference_in_changes_between_members_as_percent_of_their_mean_size": 53.7}, "CCSD(T) against ωB97M-V": {"on_each_member's_sign": {"agree": 3, "disagree": 0}, "on_each_pair's_order": {"agree": 3, "disagree": 0}, "mean_difference": 15.1, "mean_absolute_difference_as_percent_of_the_mean_size": 9.2, "mean_absolute_difference_in_changes_between_members_as_percent_of_their_mean_size": 36.2}}}]}